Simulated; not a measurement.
{"formula": "Li4AlCr3O8", "space_group": "P-1", "property": "relaxed structure and formation energy", "method": {"name": "r²SCAN+U (U = 1 eV on Cr)", "program": "dft", "known_error": "On oxides and halides with a U in our tests, it missed measured formation enthalpies by 0.03 eV per atom and volumes by 1% on average. Its competing phases and elements may have used any of our builds. Put on one zero, their energies agreed within 0.13 meV per atom in nine of ten, but about one magnetic run in fifty ended in another state."}, "notes": ["A learned potential took the relaxation's first steps, and DFT finished it. No distortion of lower symmetry was looked for, except any that an order of spins or orbitals brings, so the crystal may be unstable against one.", "The hull is built from a list of measured and predicted phases of these elements, in the same method. Most of those were relaxed by a learned potential and then loosely by DFT, which in a few left the potential's cell as it was.", "The energies of the metals with a U, and of O₂, F₂ and Cl₂, each have a shift that is fitted to measured formation enthalpies.", "A label such as Li1 counts that element's sites, in the structure's order.", "The formation energy is relative to bcc Li, fcc Al, Cr's fitted energy and O₂'s fitted energy.", "The relaxed crystal is itself among the listed phases, one from the Materials Project.", "In our tests on oxides, the gap in r²SCAN with a U missed measured ones by 0.5 eV on average, and was about as often too wide as too narrow.", "r²SCAN+U can choose the wrong magnetic order, or give one to a crystal that really has none."], "values": {"formation_energy_eV_per_atom": -2.566, "energy_above_hull_meV_per_atom": 2, "band_gap_eV": 3.64, "density_g_per_cm3": 4.11, "volume_Å3_per_atom": 8.55, "magnetic_order": "antiferromagnetic", "kind_of_order_is_decided_in_this_method": true, "net_moment_μB_per_formula_unit": 0.0, "dimensions_of_bonding": 3, "is_polar": false, "nearest_neighbours_Å": {"Al–O": 1.92, "Cr–O": 1.99, "Li–O": 2.09}, "neighbours": {"Li1 and Li2": "6 O at 2.09 to 2.18 Å [LiO₆ octahedron, angles 83 to 96°]", "Al": "6 O at 1.92 Å [AlO₆ octahedron]", "Cr1 and Cr2": "6 O at 1.99 to 2.00 Å [CrO₆ octahedron, angles 83 to 97°]", "O1, O2 and O3": "1 Al at 1.92 Å, 2 Cr at 1.99 to 2.00 Å and 3 Li at 2.09 to 2.18 Å", "O4": "3 Cr (2 at 1.99 and 1 at 2.00 Å) and 3 Li (1 at 2.10 and 2 at 2.12 Å)"}, "shortest_distances_of_other_pairs_Å": {"Li–Li": 2.85, "Cr–Cr": 2.85, "Al–Cr": 2.87, "Li–Al": 2.9, "Li–Cr": 2.9}, "lowest_mixture_of_other_formulas": [{"formula": "LiCrO2", "space_group": "R-3m", "share_of_atoms": 0.75, "formation_energy_eV_per_atom": -2.41, "structure_is_from": "the Materials Project"}, {"formula": "LiAlO2", "space_group": "R-3m", "share_of_atoms": 0.25, "formation_energy_eV_per_atom": -3.042, "structure_is_from": "the Materials Project"}], "energy_above_that_mixture_meV_per_atom": 2}, "structure": {"cell": {"a": 4.976, "b": 5.054, "c": 5.762, "alpha": 106.55, "beta": 90.02, "gamma": 99.44}, "sites": [["Li", "2i", 0.248, 0.4994, 0.8765], ["Li", "2i", 0.2489, 0.4997, 0.373], ["Al", "1a", 0, 0, 0], ["Cr", "1b", 0, 0, 0.5], ["Cr", "2i", 0.4997, 0.9992, 0.7524], ["O", "2i", 0.1233, 0.7773, 0.7033], ["O", "2i", 0.1243, 0.7794, 0.1857], ["O", "2i", 0.3573, 0.2228, 0.0552], ["O", "2i", 0.3744, 0.2285, 0.5575]], "relaxed_in": "r²SCAN+U (U = 1 eV on Cr)", "before_relaxation": {"source": "a calculated one from the Materials Project", "space_group": "P-1", "cell": {"a": 5.066, "b": 5.147, "c": 5.864, "alpha": 106.56, "beta": 90.02, "gamma": 99.43}, "sites": [["Li", "2i", 0.2478, 0.4996, 0.8764], ["Li", "2i", 0.2487, 0.4993, 0.3733], ["Al", "1a", 0, 0, 0], ["Cr", "1b", 0, 0, 0.5], ["Cr", "2i", 0.4997, 0.9993, 0.7524], ["O", "2i", 0.1232, 0.7784, 0.7042], ["O", "2i", 0.1241, 0.7805, 0.1852], ["O", "2i", 0.356, 0.2218, 0.0551], ["O", "2i", 0.3741, 0.2281, 0.5575]]}}, "notes_on_the_results": {"notes": ["Through its 6 O, Li1 shares edges with 6 Li, 2 Al and 4 Cr, and corners with 1 Al and 5 Cr. Through its 6 O, Li2 shares edges with 6 Li, 1 Al and 5 Cr, and corners with 2 Al and 4 Cr. Through its 6 O, Al shares edges with 6 Li and 6 Cr, and corners with 6 Li. Through its 6 O, each Cr shares edges with 6 Li, 2 Al and 4 Cr, and corners with 6 Li.", "Another structure of this formula, one from the Materials Project in space group P2/m, is level with the crystal, and has nearly the same volume.", "Occupations of the d shells' natural orbitals, out of 1 for each spin, with U = 1 eV on Cr: Cr1, majority 0.99, 0.98 × 2, 0.31 × 2 and minority 0.25, 0.24, 0.10 × 2, 0.09; Cr2, majority 0.99 × 3, 0.32, 0.31 and minority 0.25 × 2, 0.10 × 2, 0.09.", "Whether the band gap is direct is left open, since the calculated cell, of 32 atoms, is nearly 8 copies of a smaller one, whose bands it folds together."]}, "run_times": {"relaxation_and_ground_state": ["The learned potential PET-OMat, first guess at the structure, which DFT may not use (16 atoms): 12 s on 4 vCPUs (Intel Xeon).", "r²SCAN+U single point, 17 runs (spin-polarised): from 3 s (32 atoms, 24 k-points, light settings) to 24 s (16 atoms, 320 k-points) on 16 vCPUs, summing to 2.8 min.", "r²SCAN+U single point, 8 runs (16 atoms, 48 k-points, light settings): from 14 s to 42 s (spin-polarised) on 4 vCPUs (Intel Xeon), summing to 2.9 min.", "r²SCAN+U relaxation, 3 runs (spin-polarised): from 7 s (16 atoms, 72 k-points, 6 steps) to 23 s (32 atoms, 40 k-points, 5 steps) on 16 vCPUs, summing to 49 s.", "r²SCAN+U single point with band energies, 3 runs (32 atoms, 160 k-points, spin-polarised): from 16 s (bands at 45 k-points) to 85 s (bands at 75 k-points) on 16 vCPUs, summing to 2.1 min.", "Together these used 1.7 vCPU-hours."]}}